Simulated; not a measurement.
{"formula": "SrTh(CN2)3", "space_group": "R3", "property": "relaxed structure and formation energy", "method": {"name": "r²SCAN", "program": "our DFT code", "known_error": "On compounds other than oxides and halides in our tests, it missed measured formation enthalpies by 0.06 eV per atom and volumes by 1.6% on average. Its competing phases and elements may have used any of our builds. Put on one zero, their energies agreed within 0.13 meV per atom in nine of ten, but about one magnetic run in fifty ended in another state."}, "notes": ["A learned potential took the relaxation's first steps, and DFT finished it. No distortion of lower symmetry was looked for, except any that an order of spins or orbitals brings, so the crystal may be unstable against one.", "The values with spin–orbit coupling rest on a further run, with no atom moved. All the others leave it out. In our tests on ThN and ThTe, the coupling raised the formation energy by 0.01 eV per atom in our DFT code, but by 0.06 and 0.03 in VASP.", "The hull is built from a list of measured and predicted phases of these elements, in the same method. Most of those were relaxed by a learned potential and then loosely by DFT, which in a few left the potential's cell as it was.", "In our tests the cohesive energies of Th to Cm missed by up to 1 eV per atom.", "A label such as N1 counts that element's sites, in the structure's order.", "Our list of phases has no other structure of this formula, so none was compared.", "Thorium has no stable isotope, so this crystal is radioactive.", "The gap in r²SCAN is typically 20 to 30% too narrow, by our tests."], "structure": {"cell": {"a": 6.859, "c": 15.335}, "sites": [["Sr", "3a", 0, 0, 0], ["Th", "3a", 0, 0, 0.3578], ["C", "9b", 0.0374, 0.4171, 0.8511], ["N", "9b", 0.0818, 0.3739, 0.9234], ["N", "9b", 0.1336, 0.3374, 0.1121]], "relaxed_in": "r²SCAN", "before_relaxation": {"source": "a calculated one from the Alexandria database", "space_group": "R3", "cell": {"a": 6.902, "c": 15.443}, "sites": [["Sr", "3a", 0, 0, 0], ["Th", "3a", 0, 0, 0.3556], ["C", "9b", 0.0375, 0.4099, 0.8492], ["N", "9b", 0.0862, 0.3724, 0.9218], ["N", "9b", 0.1247, 0.3415, 0.1099]]}}, "values": {"formation_energy_eV_per_atom": -0.802, "energy_above_hull_meV_per_atom": 50, "cohesive_energy_eV_per_atom": 6.19, "band_gap_eV": 3.83, "gap_is_direct": false, "least_direct_gap_eV": 4.07, "density_g_per_cm3": 3.51, "volume_Å3_per_atom": 18.93, "magnetic_order": "none", "formation_energy_with_spin_orbit_eV_per_atom": -0.804, "band_gap_with_spin_orbit_eV": 3.83, "least_direct_gap_with_spin_orbit_eV": 4.06, "dimensions_of_bonding": 3, "is_polar": true, "nearest_neighbours_Å": {"C–N": 1.22, "Th–N": 2.39, "Sr–N": 2.61}, "neighbours": {"Sr": "6 N (3 at 2.61 and 3 at 2.65 Å) [distorted SrN₆ trigonal prism]", "Th": "6 N (3 at 2.39 and 3 at 2.44 Å) [distorted ThN₆ trigonal prism]", "C": "2 N at 1.22 Å (179° apart)", "N1": "1 C at 1.22 Å, 1 Th at 2.44 Å and 1 Sr at 2.61 Å", "N2": "1 C at 1.22 Å, 1 Th at 2.39 Å and 1 Sr at 2.65 Å"}, "shortest_distances_of_other_pairs_Å": {"Sr–Th": 3.98}, "lowest_mixture_of_other_formulas": [{"formula": "Th(CN2)2", "space_group": "I4/mmm", "share_of_atoms": 0.636, "formation_energy_eV_per_atom": -0.777, "structure_is_from": "our own calculations"}, {"formula": "SrCN2", "space_group": "Pnma", "share_of_atoms": 0.364, "formation_energy_eV_per_atom": -0.982, "structure_is_from": "the Materials Project"}], "energy_above_that_mixture_meV_per_atom": 50}, "notes_on_the_results": {"notes": ["Through its 6 N, Sr shares edges with 3 Th. Through its 6 N, Th shares edges with 3 Sr. That count leaves out C.", "The formation energy is relative to fcc Sr (ferromagnetic in r²SCAN, unlike the real metal; the moments lower that metal by about 8 meV per Sr atom), fcc Th, graphite and N₂ molecules.", "The relaxed crystal is itself among the listed phases, one from Alexandria.", "No moments survive from a start with parallel spins.", "The band gap is indirect, from a point near k = (0, 0, 1.05) to Γ. The least direct gap lies at a point near k = (0, 0, 0.14). Here k is in the reciprocal axes of the conventional cell."]}, "run_times": {"relaxation_and_ground_state": ["The learned potential PET-MAD, first guess at the structure, which DFT may not use (11 atoms): 14 s on 4 vCPUs (Intel Xeon).", "Our DFT code, r²SCAN single point, 3 runs (11 atoms): from 6 s (3×3×3 k-mesh) to 23 s (50 k-points, spin-polarised) on 4 vCPUs, summing to 47 s.", "Our DFT code, r²SCAN relaxation (11 atoms, 50 k-points, 5 steps): 12 s on 4 vCPUs (Intel Xeon).", "Our DFT code, r²SCAN single point with band energies, 3 runs (11 atoms, 50 k-points): from 12 s (bands at 30 k-points) to 24 s (bands at 81 k-points) on 4 vCPUs, summing to 54 s.", "Our DFT code, r²SCAN+SOC single point with band energies (11 atoms, 3×3×3 k-mesh, bands at 12 k-points): 8 s on 16 vCPUs (AMD EPYC).", "Together these used 11 vCPU-minutes."]}}